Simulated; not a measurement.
{"material": "amorphous SiO₂/largely crystalline HfO₂ with an oxide layer of 75% Ti and 25% Nb", "family": "dipole layers between amorphous silica and largely crystalline hafnia", "design": {"dopant": "Ti", "codopant": "Nb", "share": 25}, "added_cations_1e14_per_cm2": {"Nb": 1.81, "Ti": 5.44}, "method": "Learned potentials made this structure. NEP89 quenched the two films, and PET-MAD relaxed them, and then, with every mass set to 25 u, melted the middle of the stack at 5000 K, held it at 3200 K for 4.5 ps, cooled it to 1400 K in 9 ps and then to 100 K, and relaxed it. r²SCAN at 500 eV (PAW, Γ point, dipole correction) then relaxed it for up to 12 steps, towards 0.12 eV/Å. Atoms tagged 0 stayed where the potentials put them, and those tagged 2 moved as one body. The undoped stacks' and crystalline oxides' values were calculated beforehand in the DFT code, with the same PAW files. A threshold shift is the vacuum step of a blank, which is the same stack with a layer of HfO₂, less this stack's.", "check_against_measurements": "This method missed its check: for six elements, differences between mean shifts were 0.32 V off, where 0.25 was allowed and predicting no change gives 0.44. That supports a large change's direction, and not its size. The other quantities are unchecked. No measured shift was compared for Nb. Measured with Ti alone, in other stacks: about +0.25 V for 1 nm of its oxide (Maeng et al., Applied Physics Letters 96, 082905, 2010).", "limits": "There is no silicon channel, gate metal or fixed charge, and the layer was put at the interface by hand. The potentials have no explicit long-range electrostatics. PET-MAD's energies favour large dipoles more than r²SCAN's do, so it probably exaggerates differences between layers. The slab's free faces can set its gap. The melt's height is fixed by an assumed volume for each oxide, which the added thickness mostly repeats.", "note": "This is one small glass. Its step scatters from glass to glass by 0.6 to 1.2 V, depending on the layer, so only the mean of many is a prediction. A state's shares are as the DFT code divides it among the atoms, and another division would give other shares.", "zero_of_the_shifts": "The blank only adds HfO₂ to HfO₂, which should shift nothing, yet its vacuum step lies 0.26 ± 0.05 V from that of the stack with no layer, for an unknown cause. So the zero of these shifts is unsure by about that much, and those from the blank were mostly more negative than the measured ones. This layer's mean shift is negative from the blank and positive from the stack with no layer, so the calculation doesn't show which way it moves a threshold.", "threshold_shift_of_all_cells_V": {"mean": -0.107, "standard_error": 0.066, "cells": 125, "mean_from_the_stack_with_no_layer": 0.155}, "r2SCAN": {"vacuum_step_hafnia_less_silica_eV": -1.838, "slab_gap_eV": 3.202, "highest_filled_state_shares": {"O": 0.96, "Si": 0.0, "Hf": 0.04, "Ti": 0.0, "Nb": 0.0}, "lowest_empty_state_shares": {"O": 0.19, "Si": 0.0, "Hf": 0.03, "Ti": 0.74, "Nb": 0.04}, "threshold_shift_V": 1.29, "largest_force_left_eV_per_angstrom": 0.382, "dopants": {"Nb": {"effective_coordination_number": 5.06, "oxygen_bond_angstrom": 1.954, "share_of_its_oxygens_on_Si": 0.58, "share_of_its_oxygens_on_Hf": 0.58}, "Ti": {"effective_coordination_number": 4.26, "oxygen_bond_angstrom": 1.861, "share_of_its_oxygens_on_Si": 0.14, "share_of_its_oxygens_on_Hf": 0.76}}, "Si_O_Si_bridges": 40, "oxygens_on_one_Si": 16, "O_O_bonds": 0}, "structure_from_the_learned_potentials": {"cell_angstrom": [10.5, 10.5, 29.0], "elements": "O O Si Si O O O O O Si O O O Si Si Si O O Si O Si O O Si O Si O Si O O O O O O O Si Si O Si O Si Si Si O O O Si Si O Si O O O O Si O O Si O O O O O O Si O O O O O Si O Hf O O O O Hf Hf Hf O O O O O Hf O Hf O Hf O O O O Hf Hf O O Hf O O O Hf Hf Hf O O O O Hf O O Hf O O Hf Hf O O O O O O O O Hf O Hf O O O O Hf O O O Hf Hf O Hf O O Hf O O O Ti Nb O Ti O O O O Ti O O O O Ti O Ti Nb O O Ti O O O", "tags": "0101110001010011111010110011101101100000001000010100000110111011010100112212122211112121211122221212111212221122211211221221111211121221222112121111111111111111111111111", "positions_angstrom": [[4.548, 9.423, 6.129], [9.82, 3.51, 9.211], [1.286, 8.733, 8.738], [0.485, 2.437, 9.603], [7.364, 2.883, 12.234], [3.179, 1.482, 10.559], [8.358, 1.677, 8.299], [8.595, 7.397, 7.592], [8.01, 4.345, 7.404], [4.495, 5.606, 9.968], [7.079, 8.586, 5.639], [10.435, 1.23, 10.562], [4.397, 6.359, 8.516], [4.321, 5.8, 7.019], [6.213, 10.126, 10.789], [3.812, 0.662, 11.765], [9.319, 9.215, 9.708], [7.413, 7.105, 12.532], [7.119, 7.131, 10.931], [0.946, 1.65, 8.281], [9.358, 7.675, 9.043], [2.76, 8.645, 8.05], [6.312, 0.87, 9.71], [7.66, 6.577, 14.06], [8.089, 6.135, 5.413], [7.242, 4.876, 6.06], [6.922, 0.25, 12.131], [3.329, 2.759, 9.59], [9.208, 3.737, 20.116], [6.336, 0.711, 5.157], [5.917, 6.086, 10.607], [3.193, 6.026, 10.807], [6.229, 2.314, 7.196], [1.417, 3.831, 20.178], [10.183, 4.25, 14.54], [0.662, 1.818, 6.67], [0.393, 9.435, 6.063], [3.767, 2.085, 8.131], [6.037, 2.273, 5.599], [2.039, 2.406, 6.094], [8.977, 3.139, 7.868], [6.831, 1.205, 8.197], [10.371, 10.091, 10.655], [0.237, 0.528, 5.764], [6.647, 10.227, 7.576], [4.456, 2.57, 5.458], [3.451, 2.866, 6.714], [6.39, 1.683, 12.699], [1.895, 8.942, 5.622], [0.655, 3.333, 13.558], [9.952, 2.892, 6.585], [6.951, 3.549, 5.087], [3.434, 4.455, 6.996], [9.718, 8.455, 5.47], [8.378, 7.651, 6.005], [4.412, 3.955, 9.861], [1.82, 3.361, 9.819], [3.227, 8.516, 6.476], [10.064, 9.644, 12.169], [1.615, 2.328, 14.399], [2.857, 0.039, 12.898], [3.613, 6.975, 6.149], [9.025, 1.829, 18.142], [8.49, 6.781, 10.105], [6.135, 9.835, 6.079], [6.736, 8.648, 10.461], [0.512, 7.299, 8.915], [4.967, 0.963, 17.88], [0.296, 9.447, 7.676], [5.799, 5.492, 6.453], [8.461, 3.059, 17.189], [1.336, 9.563, 10.118], [1.465, 0.18, 22.383], [5.299, 8.934, 21.904], [1.136, 7.201, 20.174], [0.096, 0.184, 23.856], [8.246, 9.024, 19.618], [9.302, 1.93, 23.483], [1.464, 7.18, 22.382], [9.302, 8.928, 23.486], [9.983, 9.539, 15.071], [3.5, 5.805, 19.21], [4.082, 1.001, 15.209], [6.544, 6.936, 20.328], [5.345, 7.183, 23.862], [3.233, 10.472, 18.431], [8.156, 0.18, 23.911], [2.492, 3.921, 18.538], [2.576, 1.93, 22.099], [10.362, 5.273, 19.81], [1.568, 3.793, 16.566], [3.872, 0.547, 20.136], [0.097, 7.183, 23.856], [8.156, 3.68, 23.91], [4.049, 8.928, 23.487], [6.713, 7.18, 22.388], [0.918, 7.057, 12.211], [0.049, 5.436, 21.899], [5.784, 1.864, 16.207], [7.824, 1.93, 22.1], [9.288, 4.46, 17.304], [0.871, 7.466, 16.751], [5.385, 1.862, 19.727], [1.464, 3.68, 22.382], [2.383, 7.271, 18.306], [8.156, 7.179, 23.913], [5.345, 0.182, 23.86], [7.825, 5.431, 22.099], [1.572, 9.198, 18.588], [0.305, 5.376, 16.189], [7.827, 8.929, 22.1], [5.345, 3.682, 23.862], [4.048, 5.429, 23.488], [8.631, 2.55, 15.649], [9.251, 6.807, 19.061], [4.049, 1.929, 23.489], [5.394, 5.263, 19.688], [6.48, 3.636, 20.322], [0.05, 8.934, 21.899], [5.298, 5.435, 21.905], [6.166, 6.206, 18.006], [0.096, 3.681, 23.854], [2.904, 3.681, 23.91], [1.774, 8.598, 14.481], [9.669, 9.636, 17.708], [9.126, 1.795, 20.172], [4.006, 8.594, 18.043], [6.714, 0.179, 22.388], [4.322, 3.471, 19.186], [7.232, 0.855, 19.792], [6.873, 8.675, 17.606], [2.904, 0.18, 23.911], [5.395, 7.607, 16.648], [0.049, 1.935, 21.897], [2.578, 8.93, 22.096], [2.025, 0.066, 16.189], [9.301, 5.43, 23.484], [6.713, 3.68, 22.388], [5.298, 1.935, 21.904], [10.47, 8.267, 13.489], [4.249, 8.667, 15.148], [2.903, 7.18, 23.909], [10.303, 8.864, 19.693], [2.576, 5.43, 22.098], [6.566, 7.079, 15.128], [4.812, 1.768, 12.44], [2.903, 7.044, 14.884], [2.571, 2.165, 16.04], [7.18, 0.447, 16.588], [7.533, 7.453, 18.913], [10.476, 0.292, 20.127], [4.09, 3.183, 16.347], [1.134, 5.5, 18.183], [1.534, 4.147, 12.506], [7.917, 10.296, 18.018], [4.649, 9.928, 11.142], [6.836, 3.138, 17.399], [7.619, 4.933, 14.082], [1.493, 5.948, 14.654], [0.501, 9.309, 16.424], [3.566, 6.525, 16.566], [2.217, 5.858, 12.323], [8.367, 3.23, 13.891], [9.195, 6.98, 14.438], [2.319, 1.858, 17.999], [3.133, 9.994, 14.624], [3.647, 6.439, 13.408], [9.874, 2.534, 12.932], [6.634, 1.943, 14.304]]}, "structure_after_r2SCAN": {"cell_angstrom": [10.5, 10.5, 29.0], "elements": "O O Si Si O O O O O Si O O O Si Si Si O O Si O Si O O Si O Si O Si O O O O O O O Si Si O Si O Si Si Si O O O Si Si O Si O O O O Si O O Si O O O O O O Si O O O O O Si O Hf O O O O Hf Hf Hf O O O O O Hf O Hf O Hf O O O O Hf Hf O O Hf O O O Hf Hf Hf O O O O Hf O O Hf O O Hf Hf O O O O O O O O Hf O Hf O O O O Hf O O O Hf Hf O Hf O O Hf O O O Ti Nb O Ti O O O O Ti O O O O Ti O Ti Nb O O Ti O O O", "tags": "0101110001010011111010110011101101100000001000010100000110111011010100112212122211112121211122221212111212221122211211221221111211121221222112121111111111111111111111111", "positions_angstrom": [[4.548, 9.423, 6.129], [9.843, 3.512, 9.199], [1.286, 8.733, 8.738], [0.5, 2.436, 9.607], [7.88, 3.085, 12.262], [3.47, 1.6, 10.681], [8.358, 1.677, 8.299], [8.595, 7.397, 7.592], [8.01, 4.345, 7.404], [4.585, 5.643, 9.962], [7.079, 8.586, 5.639], [10.444, 1.257, 10.588], [4.397, 6.359, 8.516], [4.321, 5.8, 7.019], [6.386, 10.225, 10.845], [4.185, 0.974, 11.946], [9.368, 9.229, 9.772], [7.3, 7.245, 12.537], [7.15, 7.208, 10.924], [0.946, 1.65, 8.281], [9.37, 7.7, 9.049], [2.76, 8.645, 8.05], [6.307, 0.908, 9.709], [7.83, 6.863, 14.022], [8.089, 6.135, 5.413], [7.242, 4.876, 6.06], [7.317, 0.42, 12.014], [3.394, 2.785, 9.602], [9.592, 4.273, 20.307], [6.336, 0.711, 5.157], [6.026, 6.107, 10.539], [3.401, 6.143, 10.919], [6.229, 2.314, 7.196], [1.804, 4.347, 20.416], [10.556, 4.496, 14.91], [0.662, 1.818, 6.67], [0.393, 9.435, 6.063], [3.767, 2.085, 8.131], [6.037, 2.273, 5.599], [2.039, 2.406, 6.094], [8.977, 3.139, 7.868], [6.831, 1.205, 8.197], [10.439, 10.116, 10.692], [0.237, 0.528, 5.764], [6.647, 10.227, 7.576], [4.456, 2.57, 5.458], [3.451, 2.866, 6.714], [6.888, 1.857, 12.65], [1.895, 8.942, 5.622], [1.036, 3.636, 13.893], [9.952, 2.892, 6.585], [6.951, 3.549, 5.087], [3.434, 4.455, 6.996], [9.718, 8.455, 5.47], [8.378, 7.651, 6.005], [4.444, 4.013, 9.828], [1.86, 3.296, 9.895], [3.227, 8.516, 6.476], [10.264, 9.742, 12.25], [2.08, 2.711, 14.723], [3.239, 0.585, 13.179], [3.613, 6.975, 6.149], [9.472, 2.323, 18.321], [8.532, 6.826, 10.143], [6.135, 9.835, 6.079], [6.766, 8.722, 10.435], [0.512, 7.299, 8.915], [5.46, 1.485, 17.966], [0.296, 9.447, 7.676], [5.799, 5.492, 6.453], [8.742, 3.577, 17.521], [1.378, 9.597, 10.095], [1.846, 0.749, 22.601], [5.681, 9.503, 22.122], [1.505, 7.737, 20.395], [0.478, 0.753, 24.074], [8.681, 9.549, 19.774], [9.683, 2.499, 23.702], [1.845, 7.749, 22.6], [9.683, 9.497, 23.704], [10.383, 9.866, 15.247], [3.873, 6.345, 19.454], [4.652, 1.378, 15.429], [6.907, 7.521, 20.534], [5.726, 7.752, 24.08], [3.766, 10.965, 18.586], [8.538, 0.749, 24.13], [2.9, 4.46, 18.798], [2.958, 2.499, 22.318], [10.752, 5.82, 20.05], [2.212, 4.392, 16.746], [4.42, 1.13, 20.247], [0.478, 7.752, 24.075], [8.538, 4.25, 24.128], [4.43, 9.498, 23.705], [7.094, 7.749, 22.606], [1.32, 7.44, 12.296], [0.43, 6.005, 22.117], [6.409, 2.294, 16.295], [8.206, 2.499, 22.318], [9.643, 4.925, 17.529], [1.299, 8.014, 17.042], [5.91, 2.459, 19.788], [1.845, 4.249, 22.601], [2.805, 7.815, 18.527], [8.537, 7.748, 24.131], [5.726, 0.751, 24.079], [8.207, 6.0, 22.317], [2.091, 9.753, 18.917], [0.748, 5.723, 16.466], [8.208, 9.498, 22.318], [5.726, 4.251, 24.08], [4.43, 5.999, 23.706], [8.46, 3.172, 15.932], [9.619, 7.291, 19.268], [4.431, 2.498, 23.707], [5.773, 5.819, 19.936], [6.883, 4.23, 20.554], [0.431, 9.504, 22.118], [5.68, 6.004, 22.123], [6.559, 6.673, 18.228], [0.478, 4.25, 24.073], [3.285, 4.25, 24.128], [2.202, 9.087, 14.659], [10.175, 10.184, 17.907], [9.545, 2.338, 20.387], [4.468, 9.062, 18.184], [7.095, 0.748, 22.607], [4.752, 4.049, 19.343], [7.698, 1.386, 20.015], [7.334, 9.092, 17.72], [3.286, 0.749, 24.129], [5.821, 7.986, 16.798], [0.43, 2.504, 22.116], [2.959, 9.5, 22.314], [2.551, 0.496, 16.424], [9.682, 5.999, 23.703], [7.094, 4.25, 22.606], [5.679, 2.504, 22.122], [10.852, 8.543, 13.665], [4.668, 9.024, 15.29], [3.285, 7.749, 24.128], [10.756, 9.426, 19.901], [2.958, 6.0, 22.316], [6.856, 7.291, 15.242], [5.31, 2.07, 12.413], [3.235, 7.489, 15.071], [3.244, 2.665, 16.221], [7.687, 0.818, 16.73], [7.921, 7.959, 19.108], [10.902, 0.84, 20.348], [4.763, 3.688, 16.257], [1.51, 6.002, 18.43], [1.842, 4.5, 12.826], [8.41, 10.775, 18.211], [4.912, 10.108, 11.492], [7.155, 3.469, 17.95], [7.973, 5.212, 14.03], [1.575, 6.651, 14.859], [0.961, 9.798, 16.568], [3.909, 6.981, 16.748], [2.53, 6.182, 12.488], [8.691, 3.506, 13.986], [9.322, 7.433, 14.237], [2.88, 2.417, 18.126], [3.588, 10.416, 14.844], [3.911, 6.711, 13.639], [10.307, 2.755, 13.268], [7.177, 2.054, 14.269]]}, "run_times": ["melt and quench of 2 cells with the learned potential PET-MAD, 64 runs (169 atoms): 2,472 to 5,498 s each on 4 vCPUs (AMD EPYC, Intel Xeon).", "r²SCAN relaxation, 127 runs (169 atoms): 113 to 826 s each on 16 vCPUs (AMD EPYC, Intel Xeon).", "HSE06 single point, 4 runs (169 atoms): 507 to 950 s each on 16 vCPUs (AMD EPYC, Intel Xeon)."]}